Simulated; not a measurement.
{"formula": "Ru2AlGe", "space_group": "P4/mmm", "property": "electric field gradients and quadrupole couplings", "method": {"name": "r²SCAN", "program": "dft", "known_error": "In our tests on 74 crystals, 83 quadrupole couplings of various elements lay typically 10% from the measured ones, and within 25% four times in five, though small ones can be far off."}, "notes": ["The gradients are for atoms at rest. Vzz is the tensor's principal value of largest size. A coupling is the size of eQVzz/h, for the isotope's tabulated quadrupole moment Q (Stone, IAEA, INDC(NDS)-0833, 2021)."], "caution": "Some of these results are doubtful; see the notes after them.", "values": {"sites": {"Ru": {"Vzz_1e21_V_per_m2": -1.07, "asymmetry": 0.0, "isotope": "101Ru", "quadrupole_coupling_size_MHz": 11.8, "highest_NQR_line_MHz": 3.55}, "Al": {"Vzz_1e21_V_per_m2": 0.65, "asymmetry": 0.0, "Vzz_axis": "along c", "isotope": "27Al", "quadrupole_coupling_size_MHz": 2.3, "highest_NQR_line_MHz": 0.691}, "Ge": {"Vzz_1e21_V_per_m2": -1.42, "asymmetry": 0.0, "isotope": "73Ge", "quadrupole_coupling_size_MHz": 6.75, "highest_NQR_line_MHz": 1.13}}}, "structure": {"cell": {"a": 2.992, "c": 5.965}, "sites": [["Ru", "2g", 0, 0, 0.2565], ["Al", "1c", 0.5, 0.5, 0], ["Ge", "1d", 0.5, 0.5, 0.5]], "relaxed_in": "r²SCAN", "starting_structure": "a calculated one from the Open Quantum Materials Database"}, "ground_state": {"method": "r²SCAN", "program": "dft", "energy_above_hull_meV_per_atom": 15, "magnetic_order": "none"}, "notes_on_the_results": {"notes": ["By Löwdin's projections, Al's p orbital along the axis of Vzz holds 0.69 electrons, and the two across it 0.72 each on average. These counts move charge from anions to cations, so they compare only between sites with like neighbours, and to about 0.03 electron. In our tests an imbalance of under 0.2 electron followed the gradient poorly.", "At Ru and Ge, a coarser mesh of k-points may change the gradient by up to a quarter, or by 0.04 × 10²¹ V/m² where it is small.", "The remaining notes are on the crystal's structure and ground state.", "Another structure of this formula, one from the Materials Project in space group Fm-3m, lies 5 meV per atom below the crystal."]}, "run_times": {"this_property": ["r²SCAN single point with electric field gradients (4 atoms, 18,772 k-points): 12 s on 16 vCPUs (AMD EPYC).", "r²SCAN single point with electric field gradients (4 atoms, 7,200 k-points): 35 s on 4 vCPUs (Intel Xeon).", "r²SCAN single point (4 atoms, 3,872 k-points): 15 s on 4 vCPUs (AMD EPYC).", "Together these used 6.5 vCPU-minutes."]}}